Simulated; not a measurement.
{"formula": "Rb3TlF7", "space_group": "Cm", "property": "band gap", "method": {"name": "HSE06, without phonons or spin–orbit coupling", "program": "dft", "known_error": "In our tests HSE06 and r²SCAN disagreed on which magnets are half-metals, as on Co₂MnSi and Co₂FeSi, and we have no test of one spin's gap against measurement."}, "notes": ["HSE06 exaggerates a metal's splitting of the spins, and can make a half-metal of one that really has no such gap, or no moments.", "The calculation keeps the crystal's symmetry, so it could miss a gap that needs orbitals or charges to order, or atoms to pair.", "The remaining notes are on the crystal's structure and ground state.", "Without a U, r²SCAN can turn an insulating oxide or halide with moments into a metal.", "r²SCAN can give a metal moments that are too large, or that the real one lacks, and can choose the wrong order."], "caution": "The crystal's structure or ground state is in some doubt; see the notes after the results.", "structure": {"cell": {"a": 9.544, "b": 9.104, "c": 6.843, "beta": 131.84}, "sites": [["Rb", "2a", 0, 0, 0], ["Rb", "4b", 0.007, 0.2668, 0.5488], ["Tl", "2a", 0.5533, 0, 0.1022], ["F", "2a", 0.3756, 0, 0.1922], ["F", "2a", 0.6856, 0, 0.9416], ["F", "2a", 0.8374, 0, 0.4901], ["F", "4b", 0.1135, 0.2626, 0.249], ["F", "4b", 0.3643, 0.1688, 0.7889]], "relaxed_in": "r²SCAN", "starting_structure": "a calculated one from the Alexandria database"}, "values": {"band_gap_eV": 0.0, "gap_of_one_spin_eV": 5.93, "sizes_of_the_largest_moments_within_atomic_spheres_μB": {"F": 0.26}}, "ground_state": {"method": "r²SCAN", "program": "dft", "energy_above_hull_meV_per_atom": 77, "band_gap_eV": 0.0, "band_gap_with_spin_orbit_eV": 0.0, "magnetic_order": "ferromagnetic", "kind_of_order_is_decided_in_this_method": false}, "notes_on_the_results": {"notes": ["The bands touch, cross or nearly do, so any gap is under 0.05 eV.", "The band edges aren't followed once the gap has closed, so how far the bands overlap or have crossed is unknown.", "It is a half-metal in HSE06: the majority spin has a gap of 5.93 eV, with the Fermi level about 1.2 eV above the gap's lower edge.", "In r²SCAN it is a half-metal too.", "The remaining notes are on the crystal's structure and ground state.", "The magnetic order is undecided, since the lowest states are too close to rank with confidence."]}, "run_times": {"this_property": ["HSE06 single point with band energies (11 atoms, 4×4×4 k-mesh, bands at 6 k-points, spin-polarised): 29 s on 16 vCPUs (AMD EPYC)."]}}